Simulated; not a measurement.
{"material": "HfNCl on PtSe₂", "family": "stacked monolayers of unlike semiconductors", "design": {"first": "PtSe2", "second": "HfNCl"}, "what": "The band offsets of one monolayer on another. The barrier for an electron is the second sheet's conduction edge less the first's, and for a hole the first's valence edge less the second's. Where a sheet's two faces are of different elements, the one named last faces the other sheet. A polar sheet's free structure may be given either way up. No sheet's stability was tested. Structures are Cartesian, in Å.", "method": "Each free sheet is relaxed in r²SCAN+rVV10 within its structure type, after a rough relaxation in PBEsol. Its band edges against the vacuum are HSE06's, with r²SCAN's shift by spin–orbit coupling. A slightly strained common cell, relaxed in r²SCAN+rVV10, adds the dipole that joining makes. It stands for a twisted or incommensurate stack, on which the spacing and binding depend. The sheets' mixing of states and screening of each other are left out, as are excitons, and an alloy is one ordered cell. All is in VASP, without spin polarisation.", "check_against_measurements": {"summary": "No barrier for electrons was scored against a measurement in this family. Five between dichalcogenides of Mo, W or Pt were missed by 0.07 eV on average (Baranowski 2017, Li 2021, Catanzaro 2023, Zhao 2024, Zhang 2025). The one that was found for another sheet, from MoS₂ into BN, is converted from two measurements for holes that disagree (Xing 2020, Huberich 2026), and the calculation is 1.3 eV under their mean. The barrier for holes failed its check, mostly through doubtful measurements that it missed by up to 2.8 eV, as from WSe₂ into SnS₂ (Zribi 2019). It was 0.4 to 0.5 eV too small into BN from three dichalcogenides (Ulstrup 2019, Sushko 2020, Magorrian 2022), and 0.4 too large from MoSe₂ into PbI₂ (Xiao 2020). From WS₂ into GaS it is 0.97 eV, against 0.58 for stoichiometric GaS and 0.92 for a sulphur-poor film (Lu 2021). The least change below is a guess from those misses. No binding energy was checked.", "properties": {"barrier for electrons": {"bar": "unchecked", "least_change_taken_as_resolved": "0.6 eV"}}, "failed": {"barrier for holes": "an error in a change of 1.12 eV, against a bar of 0.35 and 1.07 for predicting no change, mostly through three doubtful measurements among nine"}}, "caution": "Some of these results are doubtful; see the notes after them.", "first": {"name": "PtSe2", "formula": "PtSe2", "structure_type": "octahedra, like CdI₂", "edges_against_the_facing_vacuum_eV": {"r2SCAN": {"valence": -5.928, "conduction": -4.34}, "HSE06": {"valence": -6.099, "conduction": -4.167}, "HSE06_with_spin_orbit_shift": {"valence": -5.895, "conduction": -4.154}}, "edges_in_this_cell's_zone": ["Γ", "0.49 Å⁻¹ from Γ"], "gap_eV": 1.741, "least_direct_gap_eV": 2.075, "vacuum_rise_from_far_to_facing_side_eV": 0.0, "before_relaxing": {"symbols": ["Se", "Pt", "Se"], "cell": [[3.6608, 0.0, 0.0], [-1.8304, 3.170346, 0.0], [0.0, 0.0, 16.888908]], "positions": [[-0.0, 2.113564, 7.0], [0.0, 0.0, 8.444454], [1.8304, 1.056782, 9.888908]]}, "relaxed": {"symbols": ["Se", "Pt", "Se"], "cell": [[3.688999, 0.0, 0.0], [-1.844499, 3.194767, 0.0], [0.0, 0.0, 16.65252]], "positions": [[-0.0, 2.129845, 7.0], [-0.0, 0.0, 8.32626], [1.844499, 1.064922, 9.65252]]}}, "second": {"name": "HfNCl", "formula": "HfNCl", "structure_type": "like β-ZrNCl", "edges_against_the_facing_vacuum_eV": {"r2SCAN": {"valence": -6.909, "conduction": -4.247}, "HSE06": {"valence": -7.413, "conduction": -4.01}, "HSE06_with_spin_orbit_shift": {"valence": -7.421, "conduction": -4.048}}, "edges_in_this_cell's_zone": ["0.06 Å⁻¹ from Γ", "K"], "gap_eV": 3.373, "least_direct_gap_eV": 3.602, "vacuum_rise_from_far_to_facing_side_eV": -0.0, "before_relaxing": {"symbols": ["Cl", "Hf", "N", "N", "Hf", "Cl"], "cell": [[3.62, 0.0, 0.0], [-1.81, 3.135012, 0.0], [0.0, 0.0, 20.081532]], "positions": [[1.81, 1.045004, 7.0], [0.0, 0.0, 8.740766], [-0.0, 2.090008, 9.190766], [0.0, 0.0, 10.890766], [-0.0, 2.090008, 11.340766], [1.81, 1.045004, 13.081532]]}, "relaxed": {"symbols": ["Cl", "Hf", "N", "N", "Hf", "Cl"], "cell": [[3.563949, 0.0, 0.0], [-1.781974, 3.08647, 0.0], [0.0, 0.0, 20.210818]], "positions": [[1.781974, 1.028823, 7.0], [0.0, -0.0, 8.801975], [0.0, 2.057647, 9.250031], [0.0, -0.0, 10.960787], [0.0, 2.057647, 11.408844], [1.781974, 1.028823, 13.210818]]}}, "alignment": "type I, with both carriers lowest in PtSe₂", "barriers_from_first_into_second_eV": {"electron": 0.002, "hole": 1.63}, "stack": {"principal_strains": [[-0.0168, -0.0168], [0.0177, 0.0177]], "spacing_A": 3.46, "rigid_binding_meV_per_A2": 12.91, "rise_of_second_sheet_by_the_dipole_eV": -0.104, "before_relaxing": {"symbols": ["Se", "Pt", "Se", "Se", "Pt", "Se", "Se", "Pt", "Se", "Se", "Pt", "Se", "Se", "Pt", "Se", "Se", "Pt", "Se", "Se", "Pt", "Se", "Cl", "Hf", "N", "N", "Hf", "Cl", "Cl", "Hf", "N", "N", "Hf", "Cl", "Cl", "Hf", "N", "N", "Hf", "Cl", "Cl", "Hf", "N", "N", "Hf", "Cl", "Cl", "Hf", "N", "N", "Hf", "Cl", "Cl", "Hf", "N", "N", "Hf", "Cl", "Cl", "Hf", "N", "N", "Hf", "Cl"], "cell": [[9.596175, 0.0, 0.0], [-4.798088, 8.31053, 0.0], [0.0, 0.0, 26.139338]], "positions": [[4.112646, 0.791479, 7.0], [6.168969, 1.187219, 8.32626], [4.798088, 2.770176, 9.65252], [3.427205, 4.353134, 7.0], [5.483528, 4.748874, 8.32626], [4.112646, 6.331832, 9.65252], [0.685441, 1.978697, 7.0], [2.741764, 2.374437, 8.32626], [1.370882, 3.957395, 9.65252], [2.741763, 7.91479, 7.0], [0.0, 0.0, 8.32626], [8.225293, 1.582958, 9.65252], [-1e-06, 5.540353, 7.0], [2.056323, 5.936093, 8.32626], [0.685441, 7.51905, 9.65252], [6.85441, 3.165916, 7.0], [-0.685441, 3.561656, 8.32626], [-2.056323, 5.144613, 9.65252], [-3.427206, 6.727572, 7.0], [-1.370883, 7.123311, 8.32626], [2.056324, 0.395739, 9.65252], [5.108088, 2.940176, 19.139338], [7.16441, 2.544437, 17.337363], [5.793528, 0.961479, 16.889307], [7.16441, 2.544437, 15.178551], [5.793528, 0.961479, 14.730494], [5.108088, 2.940176, 12.92852], [2.366323, 5.314614, 19.139338], [4.422646, 4.918874, 17.337363], [3.051764, 3.335916, 16.889307], [4.422646, 4.918874, 15.178551], [3.051764, 3.335916, 14.730494], [2.366323, 5.314614, 12.92852], [1.680883, 1.752958, 19.139338], [3.737205, 1.357219, 17.337363], [-2.431765, 8.08479, 16.889307], [3.737205, 1.357219, 15.178551], [-2.431765, 8.08479, 14.730494], [1.680883, 1.752958, 12.92852], [-0.375441, 7.689051, 19.139338], [1.680881, 7.293311, 17.337363], [0.309999, 5.710353, 16.889307], [1.680881, 7.293311, 15.178551], [0.309999, 5.710353, 14.730494], [-0.375441, 7.689051, 12.92852], [-1.060882, 4.127395, 19.139338], [0.995441, 3.731656, 17.337363], [-0.375441, 2.148697, 16.889307], [0.995441, 3.731656, 15.178551], [-0.375441, 2.148697, 14.730494], [-1.060882, 4.127395, 12.92852], [7.849852, 0.565739, 19.139338], [0.31, 0.17, 17.337363], [3.737205, 6.897571, 16.889307], [0.31, 0.17, 15.178551], [3.737205, 6.897571, 14.730494], [7.849852, 0.565739, 12.92852], [5.793528, 6.501832, 19.139338], [-1.746324, 6.106093, 17.337363], [6.478969, 4.523134, 16.889307], [-1.746324, 6.106093, 15.178551], [6.478969, 4.523134, 14.730494], [5.793528, 6.501832, 12.92852]]}, "relaxed": {"symbols": ["Se", "Pt", "Se", "Se", "Pt", "Se", "Se", "Pt", "Se", "Se", "Pt", "Se", "Se", "Pt", "Se", "Se", "Pt", "Se", "Se", "Pt", "Se", "Cl", "Hf", "N", "N", "Hf", "Cl", "Cl", "Hf", "N", "N", "Hf", "Cl", "Cl", "Hf", "N", "N", "Hf", "Cl", "Cl", "Hf", "N", "N", "Hf", "Cl", "Cl", "Hf", "N", "N", "Hf", "Cl", "Cl", "Hf", "N", "N", "Hf", "Cl", "Cl", "Hf", "N", "N", "Hf", "Cl"], "cell": [[9.596175, 0.0, 0.0], [-4.798088, 8.31053, 0.0], [0.0, 0.0, 26.301676]], "positions": [[4.112478, 0.790016, 7.002851], [6.170268, 1.187165, 8.360909], [4.794678, 2.768169, 9.713794], [3.425873, 4.351772, 7.002606], [5.482611, 4.749976, 8.364208], [4.108261, 6.3309, 9.730248], [0.682024, 1.978431, 7.002967], [2.73954, 2.372946, 8.363166], [1.368002, 3.956923, 9.72947], [2.743971, 7.912362, 7.00324], [-0.000471, 0.000592, 8.367312], [8.227322, 1.591184, 9.723906], [0.001045, 5.541371, 7.0], [2.056376, 5.93441, 8.364252], [0.691734, 7.516692, 9.72294], [6.854937, 3.168759, 7.002593], [-0.685593, 3.564591, 8.36365], [-2.056973, 5.147167, 9.727465], [-3.426267, 6.729031, 7.004952], [-1.369143, 7.122641, 8.364731], [2.059453, 0.391019, 9.728461], [5.109335, 2.939296, 19.301622], [7.165131, 2.544209, 17.522563], [5.79368, 0.961132, 17.094211], [7.166534, 2.544172, 15.392598], [5.793529, 0.961282, 14.966609], [5.114285, 2.943173, 13.203064], [2.366836, 5.314628, 19.301042], [4.422686, 4.919893, 17.521772], [3.052205, 3.336403, 17.094823], [4.422193, 4.920717, 15.390934], [3.051552, 3.33669, 14.964979], [2.369209, 5.319205, 13.177976], [1.681292, 1.751734, 19.301416], [3.73656, 1.356977, 17.522278], [-2.431854, 8.083698, 17.093342], [3.735878, 1.357527, 15.391626], [-2.431514, 8.084334, 14.962146], [1.680166, 1.759725, 13.182583], [-0.375825, 7.690179, 19.301441], [1.68094, 7.292608, 17.52207], [0.309309, 5.71002, 17.094316], [1.678884, 7.291465, 15.391184], [0.309792, 5.709738, 14.962985], [-0.386601, 7.692478, 13.186855], [-1.061068, 4.125122, 19.301676], [0.995255, 3.731715, 17.522615], [-0.374343, 2.148455, 17.093722], [0.996048, 3.733012, 15.391753], [-0.37442, 2.149159, 14.963229], [-1.055965, 4.119164, 13.180949], [7.848475, 0.566461, 19.30105], [0.310162, 0.169862, 17.520991], [3.736763, 6.898913, 17.093031], [0.31067, 0.170125, 15.389591], [3.736579, 6.897809, 14.961756], [7.845513, 0.556927, 13.188644], [5.792566, 6.501025, 19.301558], [-1.746431, 6.106033, 17.521869], [6.478887, 4.523182, 17.09382], [-1.74586, 6.104541, 15.390183], [6.479258, 4.522796, 14.964475], [5.79619, 6.50418, 13.178594]]}}, "notes_on_the_results": {"warnings": ["One barrier is too near zero for this method to settle the type of alignment."]}, "run_times": ["r²SCAN+rVV10 relaxation of a free sheet in VASP, on 9×9 k-points, 2 runs (3 to 6 atoms): 258 to 499 s each on 16 vCPUs (AMD EPYC, Intel Xeon).", "r²SCAN and HSE06 bands of a free sheet in VASP, on 12×12 k-points (3 atoms): 101 s on 16 vCPUs (AMD EPYC).", "r²SCAN bands of a free sheet with spin–orbit coupling in VASP, on 24×24 k-points (3 atoms): 111 s on 16 vCPUs (AMD EPYC).", "r²SCAN and HSE06 bands of a free sheet in VASP, on 18×18 k-points (6 atoms): 1,221 s on 16 vCPUs (AMD EPYC).", "r²SCAN bands of a free sheet with spin–orbit coupling in VASP, on 36×36 k-points (6 atoms): 380 s on 16 vCPUs (AMD EPYC).", "r²SCAN+rVV10 search for the stack's spacing in VASP, on 3×3 k-points (63 atoms): 1,516 s on 16 vCPUs (AMD EPYC).", "r²SCAN+rVV10 relaxation of the stack in VASP, on 3×3 k-points (63 atoms): 2,136 s on 16 vCPUs (AMD EPYC).", "r²SCAN+rVV10 energy and dipole of the stack in VASP, on 3×3 k-points (63 atoms): 2,296 s on 16 vCPUs (AMD EPYC).", "r²SCAN+rVV10 energy and dipole of the stack's lower sheet in VASP, on 3×3 k-points (21 atoms): 249 s on 16 vCPUs (AMD EPYC).", "r²SCAN+rVV10 energy and dipole of the stack's upper sheet in VASP, on 3×3 k-points (42 atoms): 1,383 s on 16 vCPUs (AMD EPYC)."]}